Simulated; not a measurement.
{"formula": "ZnRh2Te4", "space_group": "Fd-3m", "property": "lattice thermal conductivity", "of": {"temperature_K": 600}, "method": {"name": "the phonons' Boltzmann equation with three-phonon, four-phonon and isotope scattering, and wave-like tunnelling between branches, on forces from r²SCAN+rVV10", "program": "The DFT code, phono3py 4.13 and FourPhonon 1.3, with our own scripts for the force constants", "known_error": "In our test of r²SCAN near 300 K on 44 crystals that are bonded in three dimensions, it lay typically 13% above single crystals' measured values and 50% above polycrystals', and one in ten was off by a factor of 2."}, "notes": ["The crystal is taken as perfectly ordered, and any mixing of its elements on one kind of site, as in a solid solution, would usually lower the conductivity, and greatly if their masses differ widely.", "The conductivity is a mean over directions, for the perfect lattice as it is at 0 K, whether or not that survives to this temperature.", "The force constants were fitted to the forces in 44 randomly displaced supercells, without the long-range forces of Born charges, for which the crystal's gap in r²SCAN+rVV10 is too narrow.", "The strongest bonds set the cubic forces' share, which says little of a loosely held atom.", "The carriers' medians are weighted by the heat that each mode carries, and that of the free path needn't be the product of the other two. These medians follow whichever modes still carry the heat, so more scattering can raise them.", "Branches are counted from the lowest at each wavevector.", "The phonons' mesh has 729 wavevectors, and a listed mode's share of the heat is that of all its equivalent wavevectors together. The modes nearest Γ also stand for the longer waves that the mesh misses, so their shares, and those of the lowest frequencies, depend on the mesh.", "Tunnelling between branches is in the conductivity, and is left out of the shares of the heat and of the medians.", "Wavevectors q are in the reciprocal axes of the conventional cell.", "The values leave out spin–orbit coupling.", "The remaining notes are on the crystal's structure and ground state.", "With spin–orbit coupling a gap in r²SCAN+rVV10 is usually too narrow, so it needn't be nearer the real one than the gap without."], "caution": "The crystal's structure or ground state is in some doubt; see the notes after the results.", "values": {"conductivity_W_per_m_K": 4.8, "isotopically_pure_conductivity_W_per_m_K": 4.8, "conductivity_in_100_nm_grains_W_per_m_K": 2.7, "frequency_below_which_heat_is_carried_in_100_nm_grains_cm-1": {"50%": 48, "90%": 115}, "percent_of_heat_by_the_lowest_three_branches_in_100_nm_grains": 70, "lattice_thermal_diffusivity_mm2_per_s": 2.9, "isochoric_heat_capacity_MJ_per_m3_K": 1.65, "heat_carriers": {"median_free_path_nm": 65, "median_speed_km_per_s": 2.0, "median_lifetime_ps": 27, "percent_of_heat_capacity_that_carries_half_the_heat": 0.85}, "frequency_below_which_heat_is_carried_cm-1": {"50%": 36, "90%": 93}, "percent_of_heat_by_frequency_cm-1": {"0 to 20": 21, "20 to 40": 35, "40 to 60": 23, "60 to 80": 7, "80 to 100": 5, "100 to 120": 3, "over 120": 5}, "percent_of_heat_by_branch": {"1": 29, "2": 34, "3": 19, "4": 1, "5": 2, "6": 2, "7 to 42": 12}, "modes_that_carry_the_most_heat": [{"branch": 1, "at": "q = (1/9, 1/9, 1/9)", "equivalent_wavevectors": 8, "frequency_cm-1": 12, "speed_km_per_s": 2.0, "lifetime_ps": 270, "percent_of_heat": 5.6}, {"branch": 2, "at": "q = (1/9, 1/9, 1/9)", "equivalent_wavevectors": 8, "frequency_cm-1": 12, "speed_km_per_s": 2.0, "lifetime_ps": 270, "percent_of_heat": 5.6}, {"branch": 3, "at": "q = (1/9, 1/9, 1/9)", "equivalent_wavevectors": 8, "frequency_cm-1": 24, "speed_km_per_s": 4.1, "lifetime_ps": 62, "percent_of_heat": 5.4}, {"branch": 1, "at": "q = (2/9, 0, 0)", "equivalent_wavevectors": 6, "frequency_cm-1": 15, "speed_km_per_s": 2.2, "lifetime_ps": 230, "percent_of_heat": 4.1}, {"branch": 2, "at": "q = (2/9, 0, 0)", "equivalent_wavevectors": 6, "frequency_cm-1": 15, "speed_km_per_s": 2.2, "lifetime_ps": 230, "percent_of_heat": 4.1}, {"branch": 2, "at": "q = (1/3, 1/9, 1/9)", "equivalent_wavevectors": 24, "frequency_cm-1": 23, "speed_km_per_s": 2.0, "lifetime_ps": 70, "percent_of_heat": 3.1}, {"branch": 2, "at": "q = (2/9, 2/9, 0)", "equivalent_wavevectors": 12, "frequency_cm-1": 21, "speed_km_per_s": 2.2, "lifetime_ps": 100, "percent_of_heat": 3.1}, {"branch": 3, "at": "q = (1/3, 1/9, 1/9)", "equivalent_wavevectors": 24, "frequency_cm-1": 43, "speed_km_per_s": 3.7, "lifetime_ps": 18, "percent_of_heat": 2.7}], "heat_capacity_weighted_anharmonic_linewidth_percent_of_frequency": 1.4, "cubic_forces_at_classical_thermal_displacements_percent_of_harmonic": 24, "four_phonon_percent_of_heat_carrying_phonons_scattering": 9, "tunnelling_percent_of_conductivity": 5}, "structure": {"origin_choice": 2, "cell": {"a": 11.166}, "sites": [["Zn", "8a", 0.125, 0.125, 0.125], ["Rh", "16d", 0.5, 0.5, 0.5], ["Te", "32e", 0.263, 0.263, 0.263]], "relaxed_in": "r²SCAN+rVV10", "starting_structure": "a calculated one from the Open Quantum Materials Database"}, "ground_state": {"method": "r²SCAN+rVV10", "program": "dft", "energy_above_hull_meV_per_atom": 52, "magnetic_order": "none"}, "notes_on_the_results": {"notes": ["The conductivity would be 11% higher without four-phonon scattering, and 1% lower in the relaxation-time approximation.", "Our own correction for the longest sound waves, which phono3py's mesh samples poorly, gives 13% of the conductivity.", "The grains' walls are taken to scatter every phonon. The conductivity in grains includes 0.22 W/(m K) of tunnelling, which was calculated again with the walls' scattering added to the modes' widths.", "Tunnelling isn't calculated again for the mean values without four-phonon scattering and with one isotope of each element, but is held at 0.22 W/(m K).", "By the fitted force constants, the lowest optical mode at Γ is 76 cm⁻¹, with 68% of its kinetic energy on Te and 32% on Rh; and the lowest mode of the waves that double the cell, at L, is 42 cm⁻¹, moving the atoms mostly across the wavevector, with 68% of its kinetic energy on Te and 26% on Rh. A mode can be low because its atoms are heavy, so these shares needn't show which atom is held most loosely.", "A separate calculation of its harmonic spectrum, by frozen waves, found no imaginary mode at its own wavevectors.", "The remaining notes are on the crystal's structure and ground state.", "In r²SCAN+rVV10, a gap as narrow as this crystal's is often half the real one, or less.", "Spin–orbit coupling takes the ground state's density of states at the Fermi level from 0.00 to 0.22 per eV per atom."]}, "run_times": {"this_property": ["Drawing of randomly displaced supercells: 1 s on 4 vCPUs (Intel Xeon).", "r²SCAN+rVV10 single point, 48 runs: from 30 s (42 atoms, 24 k-points) to 74 s (70 atoms, 16 k-points) on 16 vCPUs, summing to 41 min.", "phono3py and FourPhonon, phonon Boltzmann transport with three-phonon scattering and randomly sampled four-phonon processes, after a fit of force constants to given forces (14 atoms, 729 three-phonon q-points): 77 s on 16 vCPUs (AMD EPYC).", "Together these used 11 vCPU-hours."]}}